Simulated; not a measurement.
{"title": "HF breaking the Si–N back bond of (*N)₂SiF₂, with NH₃ as the proton's relay, on amorphous Si₃N₄ with 4.3 F and 4.3 NH per nm² (after 1 HF), at site 1", "sort": "cleavage of a back bond", "process": "chemical etching, by neutral molecules or atoms in a vacuum, with no ions, light or solvent", "equation": "(*N)₂SiF₂ + HF(g) + NH₃(g) → (*N)SiF₃ + *NH + NH₃(g)", "notation": "A star marks an atom that is bound to the rest of the solid, a dot a dangling bond, and (g) one molecule or atom in the gas.", "surface": "amorphous Si₃N₄ with 4.3 F and 4.3 NH per nm². The surface had already been through (*N)₃SiF + HF(g) → (*N)₂SiF₂ + *NH. Each earlier step gave the lowest such product that a search found, whatever its barrier. The values are those of this slab's site 1 alone, and a glass's other sites can differ widely, even with the same formula.", "molecules": ["HF, hydrogen fluoride", "NH₃, ammonia"], "series": [{"series": "A molecule breaks one of a surface atom's bonds (the etchant: HF; the surface: amorphous Si₃N₄ with 4.3 F and 4.3 NH per nm²; the site: 1; the bond: to *N (a back bond); the atom's end groups: F₂; the atom's bonds to the solid: 2; the earlier steps: 1 × HF)", "what_changes": "the proton's relay", "here": "NH₃"}, {"series": "A molecule breaks one of a surface atom's bonds (the etchant: HF; the proton's relay: NH₃; the atom's end groups: F₂; the atom's bonds to the solid: 2; the earlier steps: 1 × HF; the kind of bond: one to the solid)", "what_changes": "the surface and its site, and where an atom has unlike bonds the one that breaks", "here": "amorphous Si₃N₄ with 4.3 F and 4.3 NH per nm²; site 1; (*N)₂SiF₂; bond to *N (a back bond)"}, {"series": "A molecule breaks one of a surface atom's bonds (the etchant: HF; the proton's relay: NH₃; the surface: amorphous Si₃N₄ with 4.3 F and 4.3 NH per nm²; the site: 1; the atom's end groups at first: F; the kind of bond: one to the solid; the earlier steps' gas: HF)", "what_changes": "the number of earlier steps on that atom", "here": "1, (*N)₂SiF₂, bond to *N (a back bond)"}], "method": {"slab": "The slab was cut from a glass that learned NEP potentials quenched from the melt, and that r²SCAN+rVV10 relaxed to zero stress. Its lower part is held, and the cut bonds there are capped with H. The learned PET-MAD-S 1.6 annealed both the glass and the slab's top, and r²SCAN+rVV10 then chose among several forms. For this record DFT relaxed all but the 39 held atoms of the slab's 97 (Si₃₁N₄₁H₁₉F₆), in a periodic cell of 10.73 by 10.87 Å at 87° (1.16 nm²) that is 25 Å high. The cell's sides and the held atoms' places were set beforehand, with our DFT code, another plane-wave PAW code.", "dft": "Plane-wave PAW DFT in VASP 6.6.1, with a cutoff of 500 eV, the Γ point alone, Gaussian smearing of 0.01 eV and a dipole correction. Each gas is one molecule in a box, at the same cutoff. The PAW datasets are VASP's F_GW_new, H_GW, N_GW_new and Si, whose projectors are applied in real space on slabs. Structures were converged on r²SCAN+rVV10's own forces, to 0.03 eV/Å unless a doubt says otherwise, by our optimiser, in which a learned potential only chooses the next point. Each energy is then a single point from a fresh start, with its total moment held at a whole number. Where a closed shell on a slab had orbitals that polarise easily, or a narrow gap, a start with opposed moments was tried too, and a triplet if that won, if the gap was narrow or, in r²SCAN+rVV10, if one atom had filled and empty levels close together. A molecule with a small gap was tried at other total moments. Other methods began from r²SCAN+rVV10's moments, and on a slab kept an open shell's total. The lowest state is given, and that search can miss a lower one. The values in HSE06-D3(BJ), rev-vdW-DF2 and RPBE are such single points on r²SCAN+rVV10's structures, and not those methods' own minima or saddles. RPBE has no dispersion term, so can put a state that dispersion binds, as it does a large adsorbed molecule, far too high. Short launches in RPBE start each run, seed its spins, and print the charges of r²SCAN+rVV10's orbitals, which they then hold still. Their energies and forces, of which VASP can warn, aren't used. HSE06's exact exchange is on VASP's coarser grid (PRECFOCK = Fast), which by an estimate puts about 1% of such cases off by 0.02 to 0.05 eV, or over 10% of a small value.", "search": "Paths were searched with the potential PET-MAD (PET-MAD-S 1.6, learned from r²SCAN without spin), with D3(BJ) added. From 2 choices of reacting atoms it relaxed 174 poses with the bonds half made, tried to climb from 24 of them to saddles, and drove the bonds from 16 other starts, and found 21 paths, repeats included. 5 of the lowest paths were then tried in DFT. The record gives one that runs downhill from the gas if there is one, and otherwise the lowest, preferring those without side reactions. Each saddle has a negative curvature in DFT, and was followed down on both sides. A lower path, or another reaction altogether, may exist. Any barrier between the gas and the path's start wasn't searched for in DFT. Beside those counts, a second search from 35 new starts, with another learned potential, offered DFT two further paths. The path that is given came from it. The lowest product was also sought by a second search, from new starts. Adsorbed forms were then sought again, by 236 relaxations on PET-MAD, this time also keeping those in which a proton passes to a base. DFT relaxed none of the new forms.", "zero_point_terms": "They are harmonic, from the vibrations of 13 atoms at and around the reacting bonds, with all the others held. DFT's are from central differences of 0.03 Å, which soften the turning of an X–H, so that a free H₂'s or HF's reads up to about 200i cm⁻¹. "}, "known_errors": ["Where 17 saddles from the same search were set against experiments, mostly for small molecules on silicon and metals, r²SCAN+rVV10's energy from the gas was off by 0.38 eV on average (70% of their mean size), and too low in 16. Against seven measured activation energies of eliminations from silanes, halodisilanes and germanes in the gas, r²SCAN+rVV10 with zero-point terms was off by 0.18 eV on average (8%), and missed our mark on the changes between like reactions (0.28 eV off, or about 100% of their mean size). On those molecules ωB97M-V (7%) and CCSD(T) (5%) met our marks. The highest step of one atom's removal didn't predict the measured activation energies of eight whole etches of Si and SiO₂, and missed our mark. Three of those, all by halogens or their atoms, had a stage for which no path to a stable product was found, and the other five were off by 0.8 eV on average (about 80%). These checks, and any counts of repeated searches, are from calculations in our DFT code, another code. The quickest 26 of 28 steps that were searched afresh in both codes had the same sort of outcome, though in one a search found only a part of the path. Their r²SCAN+rVV10 barriers and other energies differed by a mean 0.018 eV (under 2%), and by at most 0.05 eV but for two reaction energies (0.13 and 0.28 eV), whose searches probably found different products. The other 2 weren't compared.", "In a random 44 steps with a whole barrier, a harder search from another seed moved that by a mean 0.04 eV (3%), and lowered no highest saddle by over 0.05 eV, but in two it found only a barrier 0.3 or 0.5 eV (5 or 48%) higher. Of eight with a partial or stray path, it lowered one by 1.05 eV (75% of those barriers' mean). Of 11 with no barrier, it gave a saddle in one. ", "Energies are electronic ones, extrapolated to no smearing, with no zero-point, thermal or entropy terms and no spin–orbit coupling. They hold for this slab and coverage, and the slab's size wasn't varied for this case.", "A lower adsorbed form may still lie nearby. ", "A surface that earlier steps prepared may not be in its lowest form. "], "doubts": ["This is one patch of 1.2 nm² of one glass, whose sites differ from each other and from other patches'. Its top has tetrahedra that share an edge, which may be unusually reactive.", "Some of these results are doubtful; see the notes after them."], "reacting_bonds": {"mechanism_searched": "The reacting Si atom gains F, and the N atom from which it parts gains H. The proton goes by way of NH₃, which takes it and gives up one of its own.", "site_and_mechanism": "by a relay", "bonds_to_form": ["Si71–F98", "N100–H99", "N70–H101"], "bonds_to_break": ["F98–H99", "N100–H101", "Si71–N70"]}, "outcome": "Two saddles were found on the path.", "values": [{"quantity": "barrier", "definition": "The energy of saddle 2 less that of the adsorbed complex. It's the path's largest rise from a minimum to a later saddle. The path itself starts 0.44 eV above the latter, and no barrier between those two was calculated.", "eV": {"r²SCAN+rVV10": 0.78, "HSE06-D3(BJ)": 0.87, "rev-vdW-DF2": 0.82, "RPBE": 0.96}, "agreement": "The slab's 3 methods with dispersion span 0.09 eV, or 12% of r²SCAN+rVV10's value.", "zero_point_term_to_add_eV": {"r²SCAN+rVV10": -0.04}}, {"quantity": "saddle's energy from the gas", "definition": "The energy of saddle 2 less that of the reactants apart. It's negative where the saddle lies below the gas's level.", "eV": {"r²SCAN+rVV10": -0.56, "HSE06-D3(BJ)": -0.35, "rev-vdW-DF2": -0.45, "RPBE": 0.4}, "agreement": "The slab's 3 methods with dispersion agree on the sign, and span 0.21 eV, or 38% of r²SCAN+rVV10's value. RPBE, without dispersion, has the opposite sign to r²SCAN+rVV10.", "zero_point_term_to_add_eV": {"r²SCAN+rVV10": 0.11}}, {"quantity": "reverse barrier", "definition": "The energy of saddle 2 less that of the path's end. It's the largest such rise on the way back from the path's end.", "eV": {"r²SCAN+rVV10": 0.97, "HSE06-D3(BJ)": 1.0, "rev-vdW-DF2": 0.87, "RPBE": 1.23}, "agreement": "The slab's 3 methods with dispersion span 0.13 eV, or 13% of r²SCAN+rVV10's value.", "zero_point_term_to_add_eV": {"r²SCAN+rVV10": -0.06}}, {"quantity": "adsorption energy", "definition": "The energy of the adsorbed complex less that of the reactants apart. It's negative where the gas binds, before it reacts. Only places near the reacting sites were searched.", "eV": {"r²SCAN+rVV10": -1.34, "HSE06-D3(BJ)": -1.22, "rev-vdW-DF2": -1.27, "RPBE": -0.56}, "agreement": "The slab's 3 methods with dispersion agree on the sign, and span 0.12 eV, or 9% of r²SCAN+rVV10's value. RPBE, without dispersion, has the same sign as r²SCAN+rVV10.", "zero_point_term_to_add_eV": {"r²SCAN+rVV10": 0.15}}, {"quantity": "reaction energy", "definition": "The energy of the products apart less that of the reactants apart. It's negative where the step releases energy. The surface after was relaxed from this path's end, and may not be in its lowest form.", "eV": {"r²SCAN+rVV10": -1.09, "HSE06-D3(BJ)": -0.93, "rev-vdW-DF2": -0.9, "RPBE": -0.69}, "agreement": "The slab's 3 methods with dispersion agree on the sign, and span 0.19 eV, or 17% of r²SCAN+rVV10's value. RPBE, without dispersion, has the same sign as r²SCAN+rVV10.", "zero_point_term_to_add_eV": {"r²SCAN+rVV10": 0.12}}, {"quantity": "reaction energy to the lowest product found", "definition": "The same equation's energy, to the lowest product of a separate search over sites and conformers, which a learned potential proposed and DFT relaxed. No path to that product was calculated. This case's series take this value. Its route or site: by a relay. In it N66 is bonded to H101, Si63 and Si51; Si71 is bonded to F96, F98, F95 and N70; F98 is bonded to Si71; H101 is bonded to N66.", "eV": {"r²SCAN+rVV10": -1.53, "HSE06-D3(BJ)": -1.42, "rev-vdW-DF2": -1.36, "RPBE": -1.26}, "agreement": "The slab's 3 methods with dispersion agree on the sign, and span 0.17 eV, or 11% of r²SCAN+rVV10's value. RPBE, without dispersion, has the same sign as r²SCAN+rVV10."}, {"quantity": "reaction energy before anything leaves", "definition": "The energy of the path's end less that of the reactants apart.", "eV": {"r²SCAN+rVV10": -1.53, "HSE06-D3(BJ)": -1.35, "rev-vdW-DF2": -1.32, "RPBE": -0.83}, "agreement": "The slab's 3 methods with dispersion agree on the sign, and span 0.21 eV, or 14% of r²SCAN+rVV10's value. RPBE, without dispersion, has the same sign as r²SCAN+rVV10.", "zero_point_term_to_add_eV": {"r²SCAN+rVV10": 0.17}}, {"quantity": "desorption energy of what leaves", "definition": "The energy of the products apart less that of the path's end. It includes the surface's relaxation afterwards, and no barrier to it was searched for. In r²SCAN+rVV10 its surface after the step lies 0.44 eV above the lowest product found, so a better way to the gas may need up to that much less.", "eV": {"r²SCAN+rVV10": 0.44, "HSE06-D3(BJ)": 0.42, "rev-vdW-DF2": 0.42, "RPBE": 0.14}, "agreement": "The slab's 3 methods with dispersion agree on the sign, and span 0.02 eV, or 5% of r²SCAN+rVV10's value. RPBE, without dispersion, has the same sign as r²SCAN+rVV10.", "zero_point_term_to_add_eV": {"r²SCAN+rVV10": -0.05}}], "rate_constants": {"about": "log₁₀ of rates in s⁻¹ over one saddle at one site, by harmonic transition-state theory. Each takes its method's energies, and r²SCAN+rVV10's quantum vibrations of the atoms that the zero-point terms cover, with those under 50 cm⁻¹ raised to that. The spread is that of the methods with dispersion. It isn't the whole error, since tunnelling, other paths, anharmonic motion and the other atoms' entropy are left out. None is given where a barrier is too low for the theory, or from a molecule that the method binds by under 3kT. They haven't been checked against measurements, and aren't rates of growth or etching.", "tables": [{"of": "From the adsorbed complex over saddle 2. The molecule can desorb instead, so this doesn't rank gases by how readily they react.", "rates": [{"celsius": 25, "log10_per_second": {"r²SCAN+rVV10": -0.4, "HSE06-D3(BJ)": -1.9, "rev-vdW-DF2": -1.2, "RPBE": -3.4}, "spread_in_decades": 1.5}, {"celsius": 250, "log10_per_second": {"r²SCAN+rVV10": 4.9, "HSE06-D3(BJ)": 4.1, "rev-vdW-DF2": 4.5, "RPBE": 3.2}, "spread_in_decades": 0.8}, {"celsius": 600, "log10_per_second": {"r²SCAN+rVV10": 7.8, "HSE06-D3(BJ)": 7.3, "rev-vdW-DF2": 7.5, "RPBE": 6.8}, "spread_in_decades": 0.5}]}, {"of": "Backwards from the path's end over saddle 2. The molecule can desorb instead, so this doesn't rank gases by how readily they react.", "rates": [{"celsius": 25, "log10_per_second": {"r²SCAN+rVV10": -3.7, "HSE06-D3(BJ)": -4.2, "rev-vdW-DF2": -2.0, "RPBE": -8.2}, "spread_in_decades": 2.2}, {"celsius": 250, "log10_per_second": {"r²SCAN+rVV10": 2.7, "HSE06-D3(BJ)": 2.4, "rev-vdW-DF2": 3.7, "RPBE": null}, "spread_in_decades": 1.3}, {"celsius": 600, "log10_per_second": {"r²SCAN+rVV10": 6.1, "HSE06-D3(BJ)": 5.9, "rev-vdW-DF2": 6.6, "RPBE": null}, "spread_in_decades": 0.7}]}]}, "notes": ["Where two minima follow each other on the path, the saddle between them wasn't located. They can differ in conformation or in bonding."], "states": {"about": "All of these are r²SCAN+rVV10's, unless a key names another method. An atom's number is its place in the cell, and a bonded neighbour is any atom within about 1.3 times the sum of the covalent radii, which at a saddle can be a mere contact. Energies count from the surface before the step, with any arriving gas far away. An imaginary wavenumber is from DFT's curvature along a direction that the optimiser's model gave, so its size is roughly a lower limit. Stiff vibrations are the harmonic ones above 1300 cm⁻¹, of the atoms around the reacting bonds alone. A slab's gap and edges are those of the whole thin slab at its k-points, surface states and underside included, so they aren't the material's own. Where a molecule has no bound empty level, its LUMO is a state of its box. The dipole is the whole cell's, and is positive where its positive end is on top. Bader's charges are from VASP's smooth valence density, in basins that critic2 found, and in tests lay up to 0.23 e from those of our DFT code (about 6% of Si's, and 10% of H's). ", "in_order": [{"state": "the surface before the step", "is": "a minimum", "lengths_Å": {"Si71–N70": 1.72}, "bonded_neighbours_Å": {"N70": "Si71 1.72, Si69 1.74, Si60 1.77", "Si71": "F95 1.58, F96 1.58, N70 1.72, N66 1.74"}, "bader_charges_e": {"N70": -2.31, "Si71": 3.19}, "gap_eV": {"r²SCAN+rVV10": 4.18, "HSE06-D3(BJ)": 5.04}, "band_edges_from_the_vacuum_eV": {"r²SCAN+rVV10": {"highest_filled": -6.28, "lowest_empty": -2.1}, "HSE06-D3(BJ)": {"highest_filled": -6.97, "lowest_empty": -1.93}}, "dipole_e_Å": -0.65}, {"state": "the first arriving gas", "is": "a molecule of HF", "lengths_Å": {"F98–H99": 0.92}, "stiff_vibrations_per_cm": [4055], "bonded_neighbours_Å": {"F98": "H99 0.92", "H99": "F98 0.92"}, "bader_charges_e": {"F98": -0.77, "H99": 0.77}, "homo_lumo_gap_eV": {"r²SCAN+rVV10": 9.72, "HSE06-D3(BJ)": 10.73}}, {"state": "the second arriving gas", "is": "a molecule of NH₃", "lengths_Å": {"N100–H101": 1.01}, "stiff_vibrations_per_cm": [1663, 1665, 3449, 3570, 3574], "bonded_neighbours_Å": {"N100": "H102 1.01, H101 1.01, H103 1.01", "H101": "N100 1.01"}, "bader_charges_e": {"N100": -1.23, "H101": 0.41}, "homo_lumo_gap_eV": {"r²SCAN+rVV10": 6.21, "HSE06-D3(BJ)": 6.75}}, {"state": "the adsorbed complex", "is": "a minimum off the path, the lowest that was found with the gas whole, which may lie at another site", "energy_eV": -1.34, "lengths_Å": {"N100–H99": 1.45, "F98–H99": 1.03, "N100–H101": 1.02, "F98–Si69": 2.61, "H102–F93": 2.12}, "stiff_vibrations_per_cm": [1640, 1658, 2080, 3421, 3530, 3554], "bonded_neighbours_Å": {"Si69": "N72 1.73, N70 1.75, N50 1.76, N57 1.82", "F93": "Si63 1.61", "F98": "H99 1.03", "H99": "F98 1.03", "N100": "H103 1.02, H101 1.02, H102 1.02", "H101": "N100 1.02", "H102": "N100 1.02"}, "bader_charges_e": {"Si69": 3.06, "F93": -0.86, "F98": -0.81, "H99": 0.7, "N100": -1.27, "H101": 0.45, "H102": 0.47, "sum over the atoms from the gas": 0.01}, "gap_eV": {"r²SCAN+rVV10": 4.18, "HSE06-D3(BJ)": 5.06}, "dipole_e_Å": -0.56}, {"state": "the path's start", "is": "a minimum", "energy_eV": -0.9, "lengths_Å": {"Si71–F98": 5.37, "N100–H99": 1.54, "N70–H101": 2.98, "F98–H99": 1.0, "N100–H101": 1.02, "Si71–N70": 1.72}}, {"state": "saddle 1", "is": "a saddle", "energy_eV": -0.58, "lengths_Å": {"Si71–F98": 2.12, "N100–H99": 1.3, "N70–H101": 2.68, "F98–H99": 1.13, "N100–H101": 1.02, "Si71–N70": 1.73}, "angles_deg": {"H99–F98–Si71": 103, "N70–Si71–F98": 82, "F98–H99–N100": 174, "H101–N100–H99": 109, "N100–H101–N70": 102, "Si71–N70–H101": 107}, "imaginary_wavenumber_per_cm": 203, "stiff_vibrations_per_cm": [1344, 1419, 1524, 1651, 1680, 3379, 3505, 3564], "bonded_neighbours_Å": {"N70": "Si69 1.73, Si71 1.73, Si60 1.75", "Si71": "F96 1.59, F95 1.60, F98 2.12, N70 1.73, N66 1.82", "F98": "H99 1.13, Si71 2.12", "H99": "F98 1.13, N100 1.30", "N100": "H102 1.01, H103 1.02, H101 1.02, H99 1.30", "H101": "N100 1.02"}, "bader_charges_e": {"N70": -2.31, "Si71": 3.21, "F98": -0.8, "H99": 0.66, "N100": -1.26, "H101": 0.49}, "gap_eV": {"r²SCAN+rVV10": 4.08, "HSE06-D3(BJ)": 4.96}, "dipole_e_Å": -0.28}, {"state": "intermediate 1", "is": "a minimum", "energy_eV": -0.73, "lengths_Å": {"Si71–F98": 1.75, "N100–H99": 1.06, "N70–H101": 2.53, "F98–H99": 1.59, "N100–H101": 1.05, "Si71–N70": 1.77}}, {"state": "intermediate 2", "is": "a minimum", "energy_eV": -0.62, "lengths_Å": {"Si71–F98": 1.69, "N100–H99": 1.02, "N70–H101": 1.66, "F98–H99": 2.42, "N100–H101": 1.09, "Si71–N70": 1.82}}, {"state": "saddle 2", "is": "a saddle", "energy_eV": -0.56, "lengths_Å": {"Si71–F98": 1.67, "N100–H99": 1.01, "N70–H101": 1.32, "F98–H99": 2.43, "N100–H101": 1.3, "Si71–N70": 1.87}, "angles_deg": {"H99–F98–Si71": 122, "N70–Si71–F98": 87, "F98–H99–N100": 91, "H101–N100–H99": 108, "N100–H101–N70": 175, "Si71–N70–H101": 98}, "imaginary_wavenumber_per_cm": 698, "stiff_vibrations_per_cm": [1525, 1563, 1660, 1669, 3430, 3548, 3567], "bonded_neighbours_Å": {"N70": "H101 1.32, Si69 1.78, Si60 1.79, Si71 1.87", "Si71": "F95 1.62, F96 1.63, F98 1.67, N70 1.87, N66 1.90", "F98": "Si71 1.67", "H99": "N100 1.01", "N100": "H99 1.01, H102 1.02, H103 1.02, H101 1.30", "H101": "N100 1.30, N70 1.32"}, "bader_charges_e": {"N70": -2.18, "Si71": 3.22, "F98": -0.86, "H99": 0.49, "N100": -1.26, "H101": 0.52}, "gap_eV": {"r²SCAN+rVV10": 4.12, "HSE06-D3(BJ)": 4.99}, "dipole_e_Å": -0.28}, {"state": "the path's end", "is": "a minimum", "energy_eV": -1.53, "lengths_Å": {"Si71–F98": 1.58, "N100–H99": 1.02, "N70–H101": 1.01, "F98–H99": 5.15, "N100–H101": 2.54, "Si71–N70": 3.2}, "stiff_vibrations_per_cm": [1655, 1666, 3433, 3535, 3550, 3556], "bonded_neighbours_Å": {"N70": "H101 1.01, Si69 1.70, Si60 1.74", "Si71": "F98 1.58, F96 1.58, F95 1.58, N66 1.71", "F98": "Si71 1.58", "H99": "N100 1.02", "N100": "H99 1.02, H102 1.02, H103 1.02", "H101": "N70 1.01"}, "bader_charges_e": {"N70": -2.0, "Si71": 3.24, "F98": -0.84, "H99": 0.42, "N100": -1.25, "H101": 0.48}, "gap_eV": {"r²SCAN+rVV10": 4.17, "HSE06-D3(BJ)": 5.04}, "dipole_e_Å": -0.21}, {"state": "the surface after the step", "is": "a minimum", "lengths_Å": {"Si71–F98": 1.57, "N70–H101": 1.01, "Si71–N70": 3.32}, "stiff_vibrations_per_cm": [3574], "bonded_neighbours_Å": {"N70": "H101 1.01, Si69 1.70, Si60 1.74", "Si71": "F98 1.57, F96 1.58, F95 1.58, N66 1.71", "F98": "Si71 1.57", "H101": "N70 1.01"}, "bader_charges_e": {"N70": -2.01, "Si71": 3.24, "F98": -0.84, "H101": 0.49}, "gap_eV": {"r²SCAN+rVV10": 4.2, "HSE06-D3(BJ)": 5.08}, "band_edges_from_the_vacuum_eV": {"r²SCAN+rVV10": {"highest_filled": -6.07, "lowest_empty": -1.87}, "HSE06-D3(BJ)": {"highest_filled": -6.74, "lowest_empty": -1.67}}, "dipole_e_Å": -0.52}, {"state": "the leaving gas", "is": "a molecule of NH₃", "lengths_Å": {"N100–H99": 1.01}, "stiff_vibrations_per_cm": [1662, 1665, 3447, 3569, 3571], "bonded_neighbours_Å": {"H99": "N100 1.01", "N100": "H102 1.01, H103 1.01, H99 1.01"}, "bader_charges_e": {"H99": 0.41, "N100": -1.22}, "homo_lumo_gap_eV": {"r²SCAN+rVV10": 6.21, "HSE06-D3(BJ)": 6.76}}]}, "structures": {"about": "Positions in Å of the reacting groups and the atoms that hold them, with the vacuum along +z. The minima and saddles are r²SCAN+rVV10's. The slab is periodic in its plane, so two bonded atoms may be printed a cell apart.", "the path's start": "Si60 4.47 10.66 12.24; N66 2.90 13.52 12.64; Si69 2.19 9.43 12.91; N70 3.19 10.76 13.44; Si71 2.80 12.36 13.92; F95 3.84 12.76 15.05; F96 1.38 12.42 14.62; F98 2.24 7.47 16.06; H99 3.10 7.96 15.96; N100 4.42 8.72 15.77; H101 4.78 8.66 14.82; H102 5.13 8.37 16.40; H103 4.29 9.71 15.97", "saddle 1": "Si60 4.45 10.68 12.22; N66 2.89 13.49 12.65; Si69 2.20 9.45 12.91; N70 3.18 10.79 13.41; Si71 2.84 12.36 14.07; F95 4.08 12.96 14.87; F96 1.37 12.73 14.57; F98 2.71 11.25 15.88; H99 3.70 10.71 15.92; N100 4.89 10.18 15.87; H101 4.97 9.61 15.02; H102 5.15 9.61 16.67; H103 5.55 10.95 15.79", "saddle 2": "Si60 4.48 10.68 12.20; N66 2.87 13.46 12.63; Si69 2.22 9.42 12.88; N70 3.24 10.74 13.49; Si71 2.78 12.41 14.21; F95 4.16 13.05 14.76; F96 1.26 12.98 14.39; F98 2.56 11.63 15.67; H99 3.89 9.71 16.32; N100 4.56 9.90 15.58; H101 3.88 10.27 14.54; H102 5.16 9.10 15.40; H103 5.12 10.69 15.87", "the path's end": "Si60 4.49 10.62 12.24; N66 3.00 13.77 12.78; Si69 2.20 9.31 12.92; N70 3.26 10.52 13.48; Si71 3.17 13.56 14.46; F95 4.29 12.54 14.90; F96 3.63 14.87 15.23; F98 1.81 13.09 15.10; H99 5.07 9.28 16.27; N100 5.72 9.68 15.60; H101 3.59 10.45 14.44; H102 6.58 9.15 15.69; H103 5.91 10.63 15.91"}, "notes_on_the_results": {"doubts": ["The path's start lies 0.44 eV above the adsorbed complex. No path up to it was converged, so a higher saddle may lie there."]}, "run_times": ["search for the lowest product with the learned potential PET-MAD and D3(BJ), 3 runs (97 to 103 atoms): 363 to 643 s each on 16 vCPUs (AMD EPYC, Intel Xeon).", "r²SCAN+rVV10 relaxation in VASP, with the learned potential PET-MAD choosing the steps, 2 runs (95 to 97 atoms): 328 to 342 s each on 16 vCPUs (AMD EPYC).", "r²SCAN+rVV10 single point in VASP, after a rough start in RPBE, 19 runs (95 to 103 atoms): 143 to 576 s each on 32 vCPUs (AMD EPYC).", "r²SCAN+rVV10 relaxation of a molecule in VASP, with the learned potential PET-MAD choosing the steps, 4 runs (2 to 4 atoms): 81 to 135 s each on 8 vCPUs (AMD EPYC, Intel Xeon).", "r²SCAN+rVV10 single point of a molecule in VASP, after a rough start in RPBE, 4 runs (2 to 4 atoms): 94 to 102 s each on 8 vCPUs (AMD EPYC).", "relaxations with the learned potential PET-MAD and D3(BJ) (97 atoms): 327 s on 8 vCPUs (AMD EPYC).", "search for the step's paths with the learned potential PET-MAD and D3(BJ) (103 atoms): 5,306 s on 16 vCPUs (Intel Xeon).", "starts for a second search with the learned potential PET-MAD and D3(BJ) (103 atoms): 424 s on 8 vCPUs (AMD EPYC).", "searches for saddles and their ends with a learned potential, and not DFT (103 atoms): 159 s on one shared H100.", "single points on a second search's paths with the learned potential PET-MAD and D3(BJ) (103 atoms): 153 s on 4 vCPUs (Intel Xeon).", "r²SCAN+rVV10 relaxation in VASP, with the learned potential PET-MAD choosing the steps, 11 runs (97 to 103 atoms): 179 to 872 s each on 32 vCPUs (AMD EPYC, Intel Xeon).", "r²SCAN+rVV10 search for saddles and their ends in VASP, with the learned potential PET-MAD choosing the steps (103 atoms): 5,966 s on 32 vCPUs (AMD EPYC).", "first guesses at the step's saddles with the learned potential PET-MAD and D3(BJ) (99 atoms): 391 s on 16 vCPUs (AMD EPYC).", "relaxations with a learned potential, and not DFT (99 atoms): 40 s on one shared H100.", "checks of the proposed structures with the learned potential PET-MAD and D3(BJ) (99 atoms): 25 s on 8 vCPUs (Intel Xeon).", "rev-vdW-DF2 single point in VASP, after a rough start in RPBE, 7 runs (97 to 103 atoms): 104 to 236 s each on 16 vCPUs (AMD EPYC).", "RPBE single point in VASP, after a rough start in RPBE, 7 runs (97 to 103 atoms): 85 to 186 s each on 16 vCPUs (AMD EPYC).", "HSE06-D3(BJ) single point in VASP, after a rough start in RPBE, 7 runs (97 to 103 atoms): 155 to 303 s each on 32 vCPUs (AMD EPYC, Intel Xeon).", "rev-vdW-DF2 single point of a molecule in VASP, after a rough start in RPBE, 3 runs (2 to 4 atoms): 33 to 39 s each on 8 vCPUs (AMD EPYC).", "RPBE single point of a molecule in VASP, after a rough start in RPBE, 3 runs (2 to 4 atoms): 15 to 21 s each on 8 vCPUs (AMD EPYC, Intel Xeon).", "HSE06-D3(BJ) single point of a molecule in VASP, after a rough start in RPBE, 3 runs (2 to 4 atoms): 27 to 31 s each on 8 vCPUs (AMD EPYC).", "r²SCAN+rVV10 force constants by finite differences in VASP, 6 runs (97 to 103 atoms): 1,908 to 4,955 s each on 32 vCPUs (AMD EPYC, Intel Xeon).", "r²SCAN+rVV10 force constants by finite differences in VASP, 3 runs (2 to 4 atoms): 263 to 494 s each on 8 vCPUs (AMD EPYC).", "search for adsorbed complexes with the learned potential PET-MAD and D3(BJ), 2 runs (103 atoms): 623 to 720 s each on 16 vCPUs (Intel Xeon)."]}